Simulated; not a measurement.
{"material": "amorphous Ta₅₃Si₂₁Al₁₃Ti₁₃ oxide", "nominal_atomic_percent": {"Al": 4.06, "O": 68.75, "Si": 6.56, "Ta": 16.56, "Ti": 4.06}, "how_its_cells_were_made": "The learned potential PET-MAD-S 1.6 cooled 6 melts of about 97 atoms (starting temperature 3800 to 4500 K) at 84 to 98 K/ps, with its pressure corrected to DFT's, to 45% of their starting temperature, and then to 300 K in a few ps. VASP, in r²SCAN+rVV10 without spin, then relaxed each glass's atoms and volume at 0 K. Springs kept the hot anions from pairing. So fast a quench leaves more disorder than a real glass has, and the composition may really crystallise or unmix.", "cell": "Number 6 of 6. One cell's values scatter about the glass's.", "atoms_in_the_cell": {"Al": 4, "O": 66, "Si": 6, "Ta": 16, "Ti": 4}, "structure": {"method": "A learned potential's quench, last relaxed in r²SCAN+rVV10 by our DFT code.", "cubic_cell_side_angstrom": 10.911, "positions_angstrom": {"Al": [[0.07, 7.24, 8.62], [8.06, 7.65, 9.65], [0.95, 10.18, 4.52], [8.34, 2.16, 0.96]], "O": [[6.65, 10.8, 8.42], [0.76, 3.11, 4.24], [7.33, 6.12, 2.07], [0.26, 7.99, 1.92], [5.2, 4.87, 1.87], [0.29, 0.95, 9.11], [2.48, 10.75, 9.85], [0.79, 6.18, 4.35], [2.37, 2.42, 9.92], [10.23, 10.06, 0.61], [4.89, 8.72, 6.15], [2.28, 1.38, 7.54], [2.82, 9.18, 7.65], [9.09, 7.11, 4.24], [0.02, 2.77, 7.11], [10.13, 5.29, 6.24], [5.38, 6.45, 7.59], [10.15, 9.58, 4.52], [2.99, 4.05, 0.61], [0.84, 0.15, 2.97], [8.92, 1.05, 7.51], [9.02, 1.55, 10.17], [4.84, 2.1, 1.19], [4.97, 1.21, 9.62], [3.6, 2.53, 5.79], [4.96, 6.73, 0.15], [3.29, 7.04, 9.19], [1.07, 5.72, 8.48], [7.33, 2.21, 2.66], [3.46, 4.49, 9.02], [4.68, 9.21, 9.99], [5.55, 4.19, 10.2], [4.76, 7.6, 2.68], [8.66, 4.05, 8.04], [4.91, 1.2, 3.71], [6.66, 7.44, 4.56], [7.34, 9.17, 10.42], [9.88, 2.07, 1.87], [0.8, 0.84, 5.34], [2.96, 7.03, 6.05], [1.08, 5.74, 0.29], [9.4, 7.57, 10.85], [7.01, 6.21, 9.87], [7.37, 8.31, 8.04], [8.46, 4.13, 4.14], [2.38, 9.36, 5.02], [2.75, 5.81, 2.5], [9.44, 9.62, 8.72], [7.2, 10.42, 3.46], [9.33, 6.6, 8.51], [5.24, 10.13, 1.31], [8.67, 8.76, 2.23], [1.89, 4.34, 6.37], [0.4, 7.61, 6.94], [7.68, 6.06, 6.5], [7.93, 3.81, 0.5], [10.41, 5.18, 2.45], [7.11, 0.79, 0.66], [5.33, 4.87, 4.47], [7.72, 9.35, 5.86], [3.49, 3.4, 3.19], [0.04, 3.55, 9.71], [6.64, 2.56, 5.16], [0.84, 8.43, 9.6], [2.78, 8.39, 0.63], [9.13, 1.59, 4.5]], "Si": [[8.9, 5.51, 7.35], [3.26, 8.66, 6.18], [9.82, 8.55, 1.13], [3.61, 4.51, 2.04], [7.9, 2.6, 4.17], [1.93, 1.1, 9.06]], "Ta": [[1.62, 2.45, 6.05], [6.05, 10.5, 10.28], [1.66, 4.5, 9.86], [5.92, 6.26, 3.28], [8.12, 10.25, 7.49], [9.75, 2.57, 8.5], [2.66, 8.85, 9.53], [4.8, 5.92, 9.3], [10.76, 1.65, 3.46], [9.78, 5.49, 4.27], [6.45, 7.62, 6.5], [0.96, 6.28, 2.08], [6.11, 0.55, 2.43], [1.33, 6.14, 6.23], [4.8, 2.95, 4.52], [4.33, 2.71, 10.5]], "Ti": [[9.95, 10.85, 9.99], [6.81, 5.15, 0.52], [8.55, 9.02, 4.03], [4.48, 8.31, 0.99]]}}, "density": {"method": "The volume that VASP's r²SCAN+rVV10 gave after the learned potential's quench.", "known_error": "It was 4% from the measured density (root mean square) in 45 oxide glasses and dense films.", "g_per_cm3": 5.65}, "thermal_conductivity": {"method": "Calculated by the harmonic theory of Allen and Feldman, in r²SCAN+rVV10 without spin, by our plane-wave PAW DFT code. That relaxed the cell's atoms again at its volume, to 0.003 eV/Å, and found its force constants by perturbation theory, at 500 eV and Γ. They were interpolated to 4×4×4 wavevectors, with the long-ranged forces of the Born charges. A mode's diffusivity sums its couplings to the others by the heat flux, and we gave that sum's delta function a Gaussian's standard deviation of 1.3 meV, which is four spacings of the lower half of the modes. The modes have Bose–Einstein statistics, and the structure is frozen at every temperature. Anharmonicity, the long free paths of sound waves, any electrons' heat and a film's interfaces are left out.", "known_error": "It usually reads low, and it failed its check on films. For about 55 bulk oxide glasses at room temperature, it gave a median 0.8 of the measured value, and 0.65 to 1.1 for eight in ten. About a quarter of those were measured as diffusivities, which we multiplied by our own heat capacities. For 19 oxide and nitride films the median was 0.8 too, but that range was 0.5 to 1.6, and it predicted the changes between one laboratory's films no better than assuming none. In–Zn and In–Ga–Zn oxides read 0.45 to 0.75, and no oxide of Hf or Zr could be checked. Other temperatures are nearly unchecked, and the cold values can be much lower still, as Si₃N₄'s was at 100 K.", "cautions": ["Some of these results are doubtful; see the notes after them."], "at_300_k_w_per_m_k": 0.629, "along_x_y_and_z_at_300_k_w_per_m_k": [0.632, 0.694, 0.559], "by_temperature_w_per_m_k": {"100 K": 0.313, "150 K": 0.426, "200 K": 0.511, "250 K": 0.577, "300 K": 0.629, "400 K": 0.7, "500 K": 0.744, "600 K": 0.773}, "notes_on_the_results": {"cautions": ["In this cell, some interpolated modes away from Γ are imaginary, and are left out."]}}, "dielectric_response": {"method": "Perturbation theory in r²SCAN+rVV10 by our DFT code, on a shifted 2×2×2 mesh, with the ions' part from the harmonic modes at Γ. One soft mode can dominate that part in a cell.", "known_error": "These weren't themselves checked against measurements. In 356 oxide cells both constants were a median 2% above those of a method in VASP, whose static constant erred by about 25% against measured oxides. That one was 1.6 to 1.8 times too high for five of nine films with much La or Zr, and only 0.4 to 0.6 of the four highest measured constants, those of Nb₂O₅, SrTa₂O₆, LaLuO₃ and a bismuth borate.", "electronic_dielectric_constant": 3.66, "static_dielectric_constant": 12.1, "mean_born_charges_e": {"Al": 3.29, "O": -2.19, "Si": 3.79, "Ta": 5.67, "Ti": 4.49}}, "run_times": ["r²SCAN+rVV10 relaxation, perturbation theory with a field and Allen–Feldman sums in our DFT code (96 atoms): 482 s on 16 vCPUs (AMD EPYC)."]}